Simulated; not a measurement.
{"material": "amorphous InGaZnO₄", "defect": "As in place of In", "method": "These results are calculated by density functional theory, in the hybrid HSE06 unless a key names another functional. The film is modelled by 6 periodic cells, with no surface, which were chosen from 8 for a low energy and a wide gap. First the learned potential PET-MAD-S 1.6 quenched them from the melt at about 60 K/ps, with springs to keep hot anions from pairing. r²SCAN then aged each by keeping whichever of over 100 local disturbances lowered it, and r²SCAN+rVV10 relaxed it to zero stress. Plain r²SCAN then relaxed its atoms once more. Each site is a random In atom of a cell. The film only relaxes about the defect, and isn't melted or annealed with it, so an impurity that was there during growth may be bonded otherwise. Our plane-wave PAW DFT code relaxed each charge at fixed volume and spin, first in r²SCAN (500 eV) from distorted starts and from the neighbouring charges' structures, and then in HSE06 (450 eV) from the best of those, at the k-point (¼, ¼, ¼), with Γ too for the band edges. Spin–orbit coupling and zero-point motion are left out. Charged cells have Kumagai and Oba's correction, and vertical levels that of Gake et al., both in our own code, with the film's dielectric constants from perturbation theory in r²SCAN, at Γ in one to three of its cells.", "known_error": "In our tests, mostly on vacancies, H and main-group guests in oxides and nitrides, a site's thermodynamic level in HSE06 moved by 0.05 eV in VASP at the same structures (root mean square), by 0.2 in a cell four times as large, and by 0.2 with 60% more starts, which moved a mean of six sites by 0.1. Most hardly moved, and a few by 1 eV or more. Those starts moved HSE06's vertical levels by 0.4 eV, and formation energies in both HSE06 and r²SCAN by 0.2, apart from two sites in Si₃N₄. Where we compared them, HSE06's gaps of such cells lay from about 1.5 eV under measured ones (SiO₂ and AlN) to about 1 over (Nb₂O₅), so whether a level near an edge is in a real film's gap isn't settled.", "check_against_measurements": "In HSE06, eleven vertical levels in amorphous oxides were 0.9 eV from measured absorption, photoemission and detrapping energies (root mean square), which misses our bar of 0.6, though an absorption also has the attraction that these leave out. The error in a change was 1.2 eV, against 2.1 for predicting none. HSE06's thermodynamic levels in two silicate glasses failed against redox potentials in melts: under 80% of pairs were in order, and changes were worse than predicting none. A melt compensates each charge and these cells don't, and the errors follow the defect's charge, by about 1 eV for each unit.", "definitions": "A level is the Fermi level at which two relaxed charges are equal in energy, whatever barrier lies between them. A vertical level keeps the atoms of its first charge, and has no attraction between electron and hole. Each method's edges are its own highest filled and lowest empty levels of the same cell with nothing added. They can be tail states, and they and the film's own traps can lie on the miscoordinated atoms that a fast quench leaves. U is the level at which a charge gains an electron less that at which it loses one. It is given only at sites where every carrier is on or beside the defect, and the spin on the As changes in both steps with no bond between anions made or broken, so its mean needn't be the difference of the mean levels. A carrier counts as spread if under about half of it lies in a sphere of 15 atoms' volume. So small a cell can't hold a shallow, hydrogen-like state. A state with no unpaired electron is spin-restricted. Each method has its own state of each charge, which is the lowest that it found, except that one with a spread carrier has to be 0.7 eV lower to count, and one with a carrier trapped elsewhere 0.5 eV. Charges that weren't tried can be lower, as the film itself can trap further carriers. A bond is any contact within 0.45 Å of the covalent radii's sum that no third atom bridges at over 80°. Formation energies have the Fermi level at the method's own valence edge, and exchange atoms with black As and tetragonal In. They leave out what the glass itself gained, where undoing the defect shows a gain. If the As held all the change, its formal valence would be the charge plus 3.", "charges_tried": ["+2", "+1", "0", "−1"], "sites": 6, "levels": [{"charges": "+2/+1", "above_valence_edge_in_hse06_ev": {"mean": 2.58, "standard_deviation": 0.43, "sites": 6}, "below_conduction_edge_in_hse06_ev": {"mean": 0.11, "standard_deviation": 0.34, "sites": 6}, "above_valence_edge_by_site_in_hse06_ev": [2.88, 2.75, 2.7, 2.66, 1.73, 2.77], "above_valence_edge_in_r2scan_ev": {"mean": 1.52, "standard_deviation": 0.39, "sites": 6}, "notes_on_hse06": ["At 3 of the 6 sites it lies above the conduction edge, so charge +1 is at best metastable."]}, {"charges": "+1/0", "above_valence_edge_in_hse06_ev": {"mean": 1.39, "standard_deviation": 0.33, "sites": 6}, "below_conduction_edge_in_hse06_ev": {"mean": 1.31, "standard_deviation": 0.27, "sites": 6}, "above_valence_edge_by_site_in_hse06_ev": [1.58, 1.56, 1.58, 1.6, 0.8, 1.2], "above_valence_edge_in_r2scan_ev": {"mean": 0.56, "standard_deviation": 0.34, "sites": 6}}, {"charges": "0/−1", "above_valence_edge_in_hse06_ev": null, "below_conduction_edge_in_hse06_ev": null, "above_valence_edge_by_site_in_hse06_ev": [null, null, null, null, null, null], "notes_on_hse06": ["At all 6 sites there is no value, as a carrier is spread over the cell at charge −1."]}, {"charges": "+2/0", "above_valence_edge_in_hse06_ev": {"mean": 1.98, "standard_deviation": 0.36, "sites": 6}, "below_conduction_edge_in_hse06_ev": {"mean": 0.71, "standard_deviation": 0.29, "sites": 6}, "above_valence_edge_by_site_in_hse06_ev": [2.23, 2.16, 2.14, 2.13, 1.26, 1.99], "above_valence_edge_in_r2scan_ev": {"mean": 1.04, "standard_deviation": 0.35, "sites": 6}}], "vertical_levels": [{"from_charge": "+1", "to_charge": "+2", "above_valence_edge_in_hse06_ev": {"mean": 0.57, "standard_deviation": 0.4, "sites": 6}, "below_conduction_edge_in_hse06_ev": {"mean": 2.12, "standard_deviation": 0.29, "sites": 6}, "above_valence_edge_by_site_in_hse06_ev": [0.95, 0.47, 0.5, 0.78, -0.14, 0.84], "notes_on_hse06": ["At 1 of the 6 sites it lies within the valence band."]}, {"from_charge": "+1", "to_charge": "0", "above_valence_edge_in_hse06_ev": {"mean": 2.9, "standard_deviation": 0.24, "sites": 6}, "below_conduction_edge_in_hse06_ev": {"mean": -0.21, "standard_deviation": 0.16, "sites": 6}, "above_valence_edge_by_site_in_hse06_ev": [3.16, 2.91, 2.7, 3.1, 2.52, 2.98], "notes_on_hse06": ["At all 6 sites it lies within the conduction band."]}, {"from_charge": "0", "to_charge": "+1", "above_valence_edge_in_hse06_ev": {"mean": 0.3, "standard_deviation": 0.19, "sites": 5}, "below_conduction_edge_in_hse06_ev": {"mean": 2.42, "standard_deviation": 0.23, "sites": 5}, "above_valence_edge_by_site_in_hse06_ev": [0.31, 0.34, 0.51, 0.37, null, -0.02], "notes_on_hse06": ["At 1 of the 6 sites there is no value, as a carrier lay away from the defect, the orbital nearest the gap wasn't the defect's, the changed state wasn't found on it, or a calculation failed. The mean leaves such sites out.", "At 1 of the 6 sites it lies within the valence band."]}], "u_by_charge_in_hse06_ev": {"+1": {"mean": -1.2, "standard_deviation": 0.22, "sites": 6}}, "states_in_hse06": [{"charge": "+2", "sites_where_it_is_the_lowest_of_the_charges_tried_somewhere_in_the_gap": 6, "sites_by_unpaired_electrons": {"0": 6}, "bonds_of_the_added_As": {"O": {"mean_number": 4.8, "mean_length_angstrom": 1.79}}, "formation_energy_in_r2scan_ev": {"mean": -0.38, "standard_deviation": 0.52, "sites": 6}}, {"charge": "+1", "sites_by_where_its_carriers_lie": {"on or beside the defect": 6}, "sites_where_it_is_the_lowest_of_the_charges_tried_somewhere_in_the_gap": 0, "sites_by_unpaired_electrons": {"1": 6}, "sites_by_element_with_most_spin": {"As": 6}, "spin_on_the_added_As_where_the_state_has_unpaired_electrons": {"mean": 0.32, "standard_deviation": 0.03, "sites": 6}, "bonds_of_the_added_As": {"O": {"mean_number": 4.2, "mean_length_angstrom": 1.88}}, "formation_energy_in_r2scan_ev": {"mean": 1.14, "standard_deviation": 0.28, "sites": 6}}, {"charge": "0", "sites_by_where_its_carriers_lie": {"on or beside the defect": 6}, "sites_where_it_is_the_lowest_of_the_charges_tried_somewhere_in_the_gap": 6, "sites_by_unpaired_electrons": {"0": 6}, "bonds_of_the_added_As": {"O": {"mean_number": 3.0, "mean_length_angstrom": 1.83}}, "formation_energy_in_r2scan_ev": {"mean": 1.71, "standard_deviation": 0.37, "sites": 6}}, {"charge": "−1", "sites_by_where_its_carriers_lie": {"some spread over the cell": 6}, "sites_where_it_is_the_lowest_of_the_charges_tried_somewhere_in_the_gap": 0}], "film": {"cells": 6, "atoms_in_a_cell": {"Ga": 15, "In": 15, "O": 60, "Zn": 15}, "atoms_of_all_its_cells_by_number_of_bonds_in_r2scan": {"Ga": {"4": 48, "5": 37, "6": 5}, "In": {"5": 43, "6": 47}, "O": {"2": 1, "3": 147, "4": 210, "5": 2}, "Zn": {"3": 1, "4": 60, "5": 28, "6": 1}}, "density_in_r2scan_rvv10_g_per_cm3": 6.09, "static_dielectric_constant_in_r2scan": 12.78, "electronic_dielectric_constant_in_r2scan": 4.14, "gap_in_hse06_ev": 2.69, "gap_in_r2scan_ev": 1.5, "cells_found_to_trap_one_hole_stably_with_nothing_added_in_hse06": "6 of 6", "level_of_that_hole_above_valence_edge_in_hse06_ev": {"mean": 0.62, "standard_deviation": 0.11, "sites": 6}, "cells_found_to_trap_one_electron_stably_with_nothing_added_in_hse06": "0 of 6"}, "run_times": ["a batch of r²SCAN relaxations in our DFT code, 107 runs (105 atoms): 16 to 1,375 s each on 16 vCPUs (AMD EPYC).", "a batch of r²SCAN single points in our DFT code, 6 runs (105 atoms): 10 to 14 s each on 16 vCPUs (AMD EPYC).", "a batch of HSE06 relaxations in our DFT code, 36 runs (105 atoms): 92 to 857 s each on 16 vCPUs (AMD EPYC).", "a batch of HSE06 single points in our DFT code, 12 runs (105 atoms): 35 to 527 s each on 16 vCPUs (AMD EPYC)."]}